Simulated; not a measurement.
{"formula": "TiS2", "space_group": "P-3m1", "property": "relaxed structure and formation energy", "method": {"name": "r²SCAN+rVV10", "program": "dft", "known_error": "On layered crystals in our tests, it missed measured formation enthalpies by 0.08 eV per atom and volumes by 1.9% on average. Its competing phases and elements may have used any of our builds. Put on one zero, their energies agreed within 0.13 meV per atom in nine of ten, but about one magnetic run in fifty ended in another state."}, "notes": ["DFT took every step of the relaxation. No distortion of lower symmetry was looked for, except any that an order of spins or orbitals brings, so the crystal may be unstable against one.", "The hull is built from a list of measured and predicted phases of these elements, in the same method. Most of those were relaxed by a learned potential and then loosely by DFT, which in a few left the potential's cell as it was.", "In our tests the cohesive energies of 22 transition metals missed by 0.4 eV per atom on average, and a compound carries its elements' errors in proportion.", "The formation energy is relative to ω-Ti (lower in r²SCAN+rVV10 than its usual form) and orthorhombic S₈."], "caution": "Some of these results are doubtful; see the notes after them.", "structure": {"cell": {"a": 3.411, "c": 5.74}, "sites": [["Ti", "1a", 0, 0, 0], ["S", "2d", "1/3", "2/3", 0.2448]], "relaxed_in": "r²SCAN+rVV10", "before_relaxation": {"source": "a calculated one from the Alexandria database", "space_group": "C2/m", "cell": {"a": 5.9, "b": 3.406, "c": 13.426, "beta": 98.95}, "sites": [["Ti", "4i", 0.0821, 0, 0.2433], ["S", "4i", 0.2891, 0, 0.8642], ["S", "4i", 0.4536, 0, 0.3508]]}}, "values": {"formation_energy_eV_per_atom": -1.515, "energy_above_hull_meV_per_atom": 0, "cohesive_energy_eV_per_atom": 5.2, "band_gap_eV": 0.13, "gap_is_direct": false, "least_direct_gap_eV": 0.61, "density_g_per_cm3": 3.22, "volume_Å3_per_atom": 19.28, "magnetic_order": "none", "dimensions_of_bonding": 2, "is_polar": false, "nearest_neighbours_Å": {"Ti–S": 2.42}, "neighbours": {"Ti": "6 S at 2.42 Å [TiS₆ octahedron]", "S": "3 Ti at 2.42 Å"}, "shortest_distances_of_other_pairs_Å": {"Ti–Ti": 3.41}, "lowest_mixture_of_other_formulas": [{"formula": "Ti13S24", "space_group": "P-1", "share_of_atoms": 0.822, "formation_energy_eV_per_atom": -1.558, "structure_is_from": "the Materials Project"}, {"formula": "TiS3", "space_group": "P2_1/m", "share_of_atoms": 0.178, "formation_energy_eV_per_atom": -1.161, "structure_is_from": "the Materials Project"}], "energy_above_that_mixture_meV_per_atom": -28}, "measured": ["Measured at an unlisted temperature: a = 3.412 Å and c = 5.695 Å (Ehrlich, Zeitschrift für anorganische und allgemeine Chemie 260, 1, 1949; COD 1537865). The relaxed volume is 0.7% larger. In the measured cell, the relaxed fractional coordinates put every atom within 0.03 Å of its measured place.", "The measured enthalpy of formation is −1.406 eV per atom, taken here to be of the form with space group P-3m1 (quoted by Tiwari et al., arXiv:2101.04767, 2021).", "The measured band gap is 0.3 ± 0.1 eV, an indirect gap, at an unstated temperature, by angle-resolved photoemission, on a nearly stoichiometric sample, taken here to be of the form with space group P-3m1 (Barry et al., Journal of Physics C: Solid State Physics, 1983).", "Another published value of the band gap is 0.58 eV, an indirect gap, from Γ to L, at 10 K, by angle-resolved photoemission, on a single crystal, taken here to be of the form with space group P-3m1 (Cui et al., arXiv:1008.1146, 2010).", "The measured bulk modulus is 45.9 GPa, by x-ray diffraction under pressure (from the paper “High Pressure X-ray Diffraction Study of Titanium Disulfide”).", "The measured heat capacity is 22.45 J/(K·mol of atoms), at 298.15 K, by adiabatic calorimetry (Beyer, Journal of Chemical and Engineering Data, 1983).", "The measured standard entropy is 26.07 J/(K·mol of atoms), at 298.15 K, by adiabatic calorimetry (Beyer, Journal of Chemical and Engineering Data, 1983).", "The measured thermal conductivity of the lattice is 6.3 W/(m K), in the basal plane, in a crystal with 1 to 1.5% excess titanium, at 300 K (quoted by Daou et al., arXiv:1504.04135, 2015).", "The measured electron mobility is 15 cm²/(V s), in the basal plane, with 2.8 × 10²⁰ electrons per cm³, at 300 K, by the Hall effect, on a single crystal (Imai et al., arXiv:cond-mat/0111063, 2001).", "A measured enthalpy of formation is usually for about 298 K, and from the elements in their standard states. It includes zero-point motion and the heat that the compound and its elements take up from 0 K, which a calculated formation energy leaves out.", "A measured gap includes the effects of vibrations and of spin–orbit coupling, which usually narrow it, and an optical one is lower again by the exciton's binding. Where the gap is indirect, a value that isn't said to be direct or indirect may be the lowest direct gap.", "Measured: band gap 0.3 eV (CdI2 type, single crystal).", "Measured: cohesive energy 326.2 kcal/mol (CdI2 type).", "Measured: cohesive energy 4.94 eV per atom (heats of formation).", "Measured: density 3.22 g/cm³ (hexagonal).", "Measured: density 3.22 g/cm³ (approximate).", "Measured: formation enthalpy -407.1 kJ/mol (hexagonal, 298 K).", "Measured: formation enthalpy -426.9 kJ/mol (powder, combustion calorimetry).", "Measured: formation enthalpy -1.406 eV/atom (powder, thermochemical tables of Kubaschewski et al.).", "Measured: optical gap 0.7 eV (C6, 298 K, Ti1+xS2, x near 0).", "Measured: volume 18.96 Å³/atom (diffraction).", "Measured: volume 19.14 Å³/atom (diffraction)."], "notes_on_the_results": {"notes": ["With a gap as narrow as this crystal's, r²SCAN+rVV10 can put the wrong valley lowest, as it does in Ge.", "The crystal's relaxation began in space group C2/m with 6 atoms in the primitive cell, and ended within 0.03 Å of the higher symmetry of space group P-3m1.", "Through its 6 S, Ti shares edges with 6 Ti.", "The strongest bonds, judged by their lengths, form layers, and the shortest contact between those is S–S at 3.53 Å.", "Started from a learned potential's guess instead, DFT relaxes the crystal into another form, which isn't clearly lower.", "Another structure of this formula, one from the Materials Project in space group R-3m, lies 5 meV per atom above the crystal, which counts as a tie, and its volume is about 2% larger.", "No lower state came from starting with parallel or opposed spins.", "The band gap is indirect, from Γ to L. The least direct gap lies at Γ.", "In r²SCAN+rVV10, a gap as narrow as this crystal's is often half the real one, or less."]}, "run_times": {"relaxation_and_ground_state": ["The learned potential PET-MAD, first guess at the structure, which DFT may not use (6 atoms): 13 s on 4 vCPUs (Intel Xeon).", "r²SCAN+rVV10 single point, 17 runs: from 6 s (6 atoms, 120 k-points, light settings) to 15 s (6 atoms, 384 k-points) on 4 vCPUs (AMD EPYC), summing to 2.5 min.", "r²SCAN+rVV10 single point (12 atoms, 60 k-points, spin-polarised, light settings): 8 s on 16 vCPUs (AMD EPYC).", "r²SCAN+rVV10 relaxation, 5 runs (6 atoms): from 6 s (162 k-points, 2 steps) to 11 s (363 k-points, 5 steps) on 16 vCPUs (AMD EPYC), summing to 46 s.", "r²SCAN+rVV10 relaxation, 4 runs: from 8 s (3 atoms, 375 k-points, 3 steps) to 10 s (6 atoms, 80 k-points, 8 steps) on 4 vCPUs (AMD EPYC), summing to 35 s.", "r²SCAN+rVV10 single point with band energies, 3 runs (3 atoms, 450 k-points): from 6 s (bands at 20 k-points) to 9 s (bands at 232 k-points) on 4 vCPUs (AMD EPYC), summing to 21 s.", "Together these used 29 vCPU-minutes."]}}